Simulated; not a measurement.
{"series": "Responses to fields and strains: Fluorite oxides, in a cell of 32 formula units, as a (011) film at +1% strain", "what_changes": "the host", "about": "These values are gathered from the members' own records, and the series may have further members that aren't given here. A pair of members is compared in the methods that have both. The methods disagree on it if two put it in opposite orders, each by more than any stated margin, and it's otherwise too close to tell if one is within that margin. Signs are counted likewise. A percentage is null where the mean size is within the margin. Agreement between methods doesn't show that they're right.", "quantities": [{"quantity": "the polar phase's static permittivity normal to the film", "methods_and_checks": ["DFT, for one domain at 0 K, from structures that the learned potential PET-MAD proposed. Each functional has its own relaxations. Against measurements, the static permittivity of stress-free cells in r²SCAN+rVV10 had errors of −31 to +145% (8 values) in HfO2 and its alloys and −11 to +27% (6 values) in ZrO2 and its alloys."], "members": [{"member": "Hf0.5Zr0.5O2", "r²SCAN+rVV10": 25.0, "r²SCAN": 26.0, "PBEsol": 26.4, "LDA": 24.6}, {"member": "HfO2", "r²SCAN+rVV10": 22.5, "r²SCAN": 23.4, "PBEsol": 24.0, "LDA": 22.6}, {"member": "ZrO2", "r²SCAN+rVV10": 27.7, "r²SCAN": 28.8, "PBEsol": 29.1, "LDA": 26.9}], "agreement": {"margin": 0.3, "all methods": {"on_each_member's_sign": {"agree": 3, "disagree": 0}, "on_each_pair's_order": {"agree": 3, "disagree": 0}}, "r²SCAN against r²SCAN+rVV10": {"on_each_member's_sign": {"agree": 3, "disagree": 0}, "on_each_pair's_order": {"agree": 3, "disagree": 0}, "mean_difference": 1.0, "mean_absolute_difference_as_percent_of_the_mean_size": 4.0, "mean_absolute_difference_in_changes_between_members_as_percent_of_their_mean_size": 3.8}, "PBEsol against r²SCAN+rVV10": {"on_each_member's_sign": {"agree": 3, "disagree": 0}, "on_each_pair's_order": {"agree": 3, "disagree": 0}, "mean_difference": 1.43, "mean_absolute_difference_as_percent_of_the_mean_size": 5.7, "mean_absolute_difference_in_changes_between_members_as_percent_of_their_mean_size": 1.9}, "LDA against r²SCAN+rVV10": {"on_each_member's_sign": {"agree": 3, "disagree": 0}, "on_each_pair's_order": {"agree": 3, "disagree": 0}, "mean_difference": -0.367, "mean_absolute_difference_as_percent_of_the_mean_size": 1.7, "mean_absolute_difference_in_changes_between_members_as_percent_of_their_mean_size": 17.3}}}, {"quantity": "the polar phase's e33, in C/m²", "methods_and_checks": ["DFT, for one domain at 0 K, from structures that the learned potential PET-MAD proposed. Each functional has its own relaxations. Signs are for an axis along the polarisation, as counted from the fluorite structure. This quantity wasn't checked against measurements in HfO2 or ZrO2."], "members": [{"member": "Hf0.5Zr0.5O2", "r²SCAN+rVV10": -1.58, "r²SCAN": -1.5, "PBEsol": -1.5, "LDA": -1.62}, {"member": "HfO2", "r²SCAN+rVV10": -1.48, "r²SCAN": -1.42, "PBEsol": -1.42, "LDA": -1.5}, {"member": "ZrO2", "r²SCAN+rVV10": -1.71, "r²SCAN": -1.59, "PBEsol": -1.62, "LDA": -1.77}], "agreement": {"margin": 0.015, "all methods": {"on_each_member's_sign": {"agree": 3, "disagree": 0}, "on_each_pair's_order": {"agree": 3, "disagree": 0}}, "r²SCAN against r²SCAN+rVV10": {"on_each_member's_sign": {"agree": 3, "disagree": 0}, "on_each_pair's_order": {"agree": 3, "disagree": 0}, "mean_difference": 0.0867, "mean_absolute_difference_as_percent_of_the_mean_size": 5.5, "mean_absolute_difference_in_changes_between_members_as_percent_of_their_mean_size": 26.1}, "PBEsol against r²SCAN+rVV10": {"on_each_member's_sign": {"agree": 3, "disagree": 0}, "on_each_pair's_order": {"agree": 3, "disagree": 0}, "mean_difference": 0.0767, "mean_absolute_difference_as_percent_of_the_mean_size": 4.8, "mean_absolute_difference_in_changes_between_members_as_percent_of_their_mean_size": 13.0}, "LDA against r²SCAN+rVV10": {"on_each_member's_sign": {"agree": 3, "disagree": 0}, "on_each_pair's_order": {"agree": 3, "disagree": 0}, "mean_difference": -0.04, "mean_absolute_difference_as_percent_of_the_mean_size": 2.5, "mean_absolute_difference_in_changes_between_members_as_percent_of_their_mean_size": 17.4}}}, {"quantity": "the polar phase's d33 with its plane clamped, in pm/V", "methods_and_checks": ["DFT, for one domain at 0 K, from structures that the learned potential PET-MAD proposed. Each functional has its own relaxations. Signs are for an axis along the polarisation, as counted from the fluorite structure. This quantity wasn't checked against measurements in HfO2 or ZrO2."], "members": [{"member": "Hf0.5Zr0.5O2", "r²SCAN+rVV10": -2.47, "r²SCAN": -2.43, "PBEsol": -2.3, "LDA": -2.2}, {"member": "HfO2", "r²SCAN+rVV10": -1.95, "r²SCAN": -1.96, "PBEsol": -1.87, "LDA": -1.73}, {"member": "ZrO2", "r²SCAN+rVV10": -2.71, "r²SCAN": -2.58, "PBEsol": -2.5, "LDA": -2.42}], "agreement": {"margin": 0.05, "all methods": {"on_each_member's_sign": {"agree": 3, "disagree": 0}, "on_each_pair's_order": {"agree": 3, "disagree": 0}}, "r²SCAN against r²SCAN+rVV10": {"on_each_member's_sign": {"agree": 3, "disagree": 0}, "on_each_pair's_order": {"agree": 3, "disagree": 0}, "mean_difference": 0.0533, "mean_absolute_difference_as_percent_of_the_mean_size": 2.5, "mean_absolute_difference_in_changes_between_members_as_percent_of_their_mean_size": 18.4}, "PBEsol against r²SCAN+rVV10": {"on_each_member's_sign": {"agree": 3, "disagree": 0}, "on_each_pair's_order": {"agree": 3, "disagree": 0}, "mean_difference": 0.153, "mean_absolute_difference_as_percent_of_the_mean_size": 6.5, "mean_absolute_difference_in_changes_between_members_as_percent_of_their_mean_size": 17.1}, "LDA against r²SCAN+rVV10": {"on_each_member's_sign": {"agree": 3, "disagree": 0}, "on_each_pair's_order": {"agree": 3, "disagree": 0}, "mean_difference": 0.26, "mean_absolute_difference_as_percent_of_the_mean_size": 10.9, "mean_absolute_difference_in_changes_between_members_as_percent_of_their_mean_size": 9.2}}}, {"quantity": "the tetragonal phase's static permittivity normal to the film, with its fourfold axis in the film's plane", "methods_and_checks": ["DFT, for one domain at 0 K, from structures that the learned potential PET-MAD proposed. Each functional has its own relaxations. Against measurements, the static permittivity of stress-free cells in r²SCAN+rVV10 had errors of −31 to +145% (8 values) in HfO2 and its alloys and −11 to +27% (6 values) in ZrO2 and its alloys."], "members": [{"member": "Hf0.5Zr0.5O2", "note": "Its own record lists a doubt. The tetragonal phase's ions don't respond linearly to fields of ±1 MV/cm in r²SCAN+rVV10, so its linear values may hold only for much smaller ones.", "r²SCAN+rVV10": 66.3, "r²SCAN": 66.8, "PBEsol": 66.2, "LDA": 61.7}, {"member": "ZrO2", "r²SCAN+rVV10": 60.7, "r²SCAN": 67.2, "PBEsol": 66.0, "LDA": 52.9}], "agreement": {"margin": 0.6, "all methods": {"on_each_member's_sign": {"agree": 2, "disagree": 0}, "on_each_pair's_order": {"agree": 0, "disagree": 0, "too_close_to_tell": 1}}, "r²SCAN against r²SCAN+rVV10": {"on_each_member's_sign": {"agree": 2, "disagree": 0}, "on_each_pair's_order": {"agree": 0, "disagree": 0, "too_close_to_tell": 1}, "mean_difference": 3.5, "mean_absolute_difference_as_percent_of_the_mean_size": 5.5, "mean_absolute_difference_in_changes_between_members_as_percent_of_their_mean_size": 107.1}, "PBEsol against r²SCAN+rVV10": {"on_each_member's_sign": {"agree": 2, "disagree": 0}, "on_each_pair's_order": {"agree": 0, "disagree": 0, "too_close_to_tell": 1}, "mean_difference": 2.6, "mean_absolute_difference_as_percent_of_the_mean_size": 4.3, "mean_absolute_difference_in_changes_between_members_as_percent_of_their_mean_size": 96.4}, "LDA against r²SCAN+rVV10": {"on_each_member's_sign": {"agree": 2, "disagree": 0}, "on_each_pair's_order": {"agree": 1, "disagree": 0}, "mean_difference": -6.2, "mean_absolute_difference_as_percent_of_the_mean_size": 9.8, "mean_absolute_difference_in_changes_between_members_as_percent_of_their_mean_size": 57.1}}}, {"quantity": "the monoclinic phase's static permittivity normal to the film, with its long axis (when stress-free) in the film's plane and its twofold axis at about 45° to the film's normal"}]}